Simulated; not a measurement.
{"formula": "RuBr2Cl2", "space_group": "Cmmm", "property": "magnetic ground state among collinear orders", "method": {"name": "r²SCAN+rVV10", "program": "dft", "known_error": "On insulators without a U in our tests, it told rightly whether a magnet has a net moment or is an antiferromagnet in 124 of 135, missed measured ordered moments by 0.4 μB on average, and gave an order to 9 of 22 that really have none. Its competing phases and elements may have used any of our builds. Put on one zero, their energies agreed within 0.13 meV per atom in nine of ten, but about one magnetic run in fifty ended in another state."}, "notes": ["The moments are spins alone, and a site's is that within a sphere whose radius is about 0.4 of its atom's shortest bond. That holds only a third to three quarters of a 4d or 5d ion's spin.", "Without a U, the gap in r²SCAN+rVV10 of a compound with moments on an open d shell can be several times too narrow."], "caution": "Some of these results are doubtful; see the notes after them.", "values": {"magnetic_order": "antiferromagnetic", "kind_of_order_is_decided_in_this_method": true, "net_moment_μB_per_formula_unit": 0.0, "site_moments_μB": {"Ru": [1.2, -1.2], "Cl": [0.17, -0.17]}, "list_of_orders": [{"order": "the ground state's order (spins opposed in none of the Ru–Ru pairs at 3.70 Å and all at 5.85 Å)", "energy_meV_per_magnetic_atom": -11.4}, {"order": "spins opposed in half of the Ru–Ru pairs at 3.70 Å and all at 5.85 Å", "energy_meV_per_magnetic_atom": -11.0}, {"order": "spins opposed in none of the Ru–Ru pairs at 3.70 Å and half at 5.85 Å", "energy_meV_per_magnetic_atom": -7.4}, {"order": "spins opposed in all of the Ru–Ru pairs at 3.70 Å and half at 5.85 Å", "energy_meV_per_magnetic_atom": -6.0}, {"order": "parallel spins", "energy_meV_per_magnetic_atom": 0}]}, "structure": {"cell": {"a": 7.891, "b": 8.569, "c": 3.702}, "sites": [["Ru", "2a", 0, 0, 0], ["Br", "4j", 0, 0.199, 0.5], ["Cl", "4g", 0.2866, 0, 0]], "relaxed_in": "r²SCAN+rVV10", "starting_structure": "a calculated one, made by putting other elements into a structure from the Materials Project or the Crystallography Open Database and relaxing it with the learned potential PET-OMat"}, "ground_state": {"method": "r²SCAN+rVV10", "program": "dft", "energy_above_hull_meV_per_atom": 0}, "notes_on_the_results": {"notes": ["By their coarse meshes of k-points, the list's energies can be several meV off.", "Spins are parallel out to 3.70 Å, and opposed in all of the Ru–Ru pairs at 5.82 Å and in all at 6.90 Å. The spins form alternating (010) layers, 4.3 Å apart.", "This is the lowest state found from 13 collinear starts. The list's distances and energies, per Ru, are from rougher runs with fewer k-points, on the structure relaxed from parallel spins. With the two compared states relaxed and with the full k-points, this state lies 11.9 meV per Ru below parallel spins. The list leaves out further states, from −5.3 up.", "The ground state leaves out spin–orbit coupling, which is strong on Ru, and can change or remove the moments, and with them the order and any gap."]}}